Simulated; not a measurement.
{"formula": "CoPt4Cu2", "space_group": "Cmmm", "property": "magnetocrystalline anisotropy and orbital moments", "method": {"name": "r²SCAN with spin–orbit coupling, in the projected form, by second variation, summed by tetrahedra", "program": "dft", "known_error": "On 20 ferromagnetic metals in our tests, given their measured structures and orders, it had the measured easy direction for 16 and the anisotropy constant within a factor of two for 10, but another order can reverse its sign. r²SCAN has no unique form for spins that can tilt. On 60 random magnets with small cells, in the DFT code but with smearing, older PAW data and coarser k-meshes, the spin–orbit part in its multicollinear form, which we trust less, differed from the projected form's by a median of 21%, and had the other sign for 6. In the projected form, second variation came within 10% of self-consistent runs for 56 of the 58 of those that had both."}, "notes": ["The anisotropy field is 2K/M, the magnetic hardness is √(K/μ₀M²), and the bound on the energy product is for a coercivity as large as that field.", "With so heavy an element, second variation can be a third off a self-consistent result.", "The anisotropy is for 0 K, and includes the dipolar energy. We haven't tested the orbital moments against measurements.", "An element's sites are numbered as they come in the structure.", "The remaining notes are on the crystal's structure and ground state.", "r²SCAN puts the magnetic metals Cr, Fe and Co too low in energy beside many of their compounds, so one that has been made can seem unstable, most of all where that element is among its competing phases.", "r²SCAN can give a metal moments that are too large, or that the real one lacks, and can choose the wrong order."], "values": {"anisotropy_constant_MJ_per_m3": 1.85, "anisotropy_energy_meV_per_magnetic_atom": 1.1, "easy_axis": "a", "hard_axis": "c", "direction_is_clear_of_the_k_point_error": true, "anisotropy_field_T": 14, "magnetic_hardness_parameter": 4.56, "bound_on_the_energy_product_kJ_per_m3": 22, "spin_magnetisation_T": 0.33, "orbital_moments_μB": {"spins along a": {"Co": 0.095, "Pt1": 0.033, "Pt2": 0.04, "Cu": -0.003}, "spins along b": {"Co": 0.06, "Pt1": 0.034, "Pt2": 0.051, "Cu": -0.004}}}, "structure": {"cell": {"a": 3.943, "b": 18.302, "c": 2.681}, "sites": [["Co", "2a", 0, 0, 0], ["Pt", "4i", 0, 0.1535, 0], ["Pt", "4j", 0, 0.4281, 0.5], ["Cu", "4j", 0, 0.2859, 0.5]], "relaxed_in": "r²SCAN", "starting_structure": "a calculated one from the Alexandria database"}, "ground_state": {"method": "r²SCAN", "program": "dft", "energy_above_hull_meV_per_atom": 92, "magnetic_order": "ferromagnetic"}, "notes_on_the_results": {"notes": ["Spin–orbit coupling is added to the collinear state by second variation. In r²SCAN the spin moments within atomic spheres are Co 2.28, Pt1 0.10, Pt2 0.22 μB.", "The easiest direction is a. Spins along b cost 1.12 meV per magnetic atom more, and along c, the hardest, 3.37. The barrier between the first two is K = 1.85 MJ/m³, to within about 0.17 from the k-points and how they are summed.", "In meV per magnetic atom, the energy along b less that along a is made of +1.25 from spin–orbit coupling in second variation with smearing, −0.16 from removing the smearing and +0.03 from the dipolar fields between the atoms (without a sample's shape). Half the change in each element's spin–orbit energy is Co +0.37, Pt +0.70, Cu +0.08. That splits what two elements cause together equally between them, and would add up to the first part if second order were exact.", "Orbital moments are means over a site's atoms, projected on orthogonalised (Löwdin) atomic orbitals, in second variation, and positive where parallel to the atom's spin.", "The dipolar part is summed over the spin density of the run without spin–orbit coupling. It leaves out each atom's field on itself, taking an atom to be all the points that lie nearest to it.", "In its projected form, r²SCAN sees the spin density only along the direction that is being tested, so a tilt of the spins away from that direction has no exchange field.", "The finest k-mesh has 10,800 points. The directions' energies are summed on it by tetrahedra, which have no smearing but converge more slowly with the k-mesh. The density, the spin and orbital moments and the elements' shares have a Gaussian smearing of 0.1 eV. The PAW data and the cutoff, of 627 eV, are the defaults of the DFT code."]}, "run_times": {"this_property": ["r²SCAN single point (7 atoms, 400 k-points, spin-polarised): 1.7 min on 4 vCPUs (Intel Xeon).", "NumPy and SciPy, dipolar sum over the spin density: 7 s on 4 vCPUs (Intel Xeon).", "r²SCAN single point with force-theorem magnetic anisotropy, continued from the converged state, 2 runs (7 atoms, 400 k-points, spin-polarised): 9.2 min (3,200-point k-mesh for the non-self-consistent bands) and 21 min (10,800-point k-mesh for the non-self-consistent bands) on 4 vCPUs (Intel Xeon).", "Together these used 2.1 vCPU-hours."]}}